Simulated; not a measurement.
{"formula": "K2PaNpN4", "space_group": "P2/m", "property": "refractive index and optical absorption", "method": {"name": "r²SCAN by independent particles, moved to HSE06's gap, without excitons, local fields, phonons or spin–orbit coupling", "program": "dft", "known_error": "We have no test on magnets, and in our tests on 54 other crystals with direct gaps over 1.2 eV, it missed the refractive index measured below the gap by 3% on average."}, "notes": ["Spin–orbit coupling, which is left out, splits a partly filled f shell, and may change the gap and this spectrum markedly.", "The onsets share the error of HSE06's gap. We have no test on such magnets, and in our tests on four magnetic dioxides of actinides HSE06 missed the measured gap by 0.3 eV on average.", "Coordinates of k are in the reciprocal axes of the conventional cell.", "The remaining notes are on the crystal's structure and ground state.", "Few compounds of Pa have been made, so a missing competing phase is likelier than usual.", "A partly filled 5f shell has several states in r²SCAN, and a calculation can end in one that is up to 0.1 eV per atom above the lowest, with another gap and another ranking of the magnetic orders.", "The ground state's moments on neptunium are the spins alone, without the orbital moments that spin–orbit coupling brings. The real moments on neptunium, and their order, may be quite different, or they may vanish.", "r²SCAN puts the filled 5f levels of neptunium too high and the empty ones too low, so the real gap may be much wider than r²SCAN's.", "With spin–orbit coupling a gap in r²SCAN is usually too narrow, so it needn't be nearer the real one than the gap without.", "r²SCAN can choose the wrong magnetic order, or give one to a crystal that really has none."], "caution": "Some of these results are doubtful; see the notes after them.", "structure": {"cell": {"a": 6.064, "b": 3.647, "c": 6.615, "beta": 105.75}, "sites": [["K", "1a", 0, 0, 0], ["K", "1e", 0.5, 0.5, 0], ["Pa", "1f", 0, 0.5, 0.5], ["Np", "1g", 0.5, 0, 0.5], ["N", "2m", 0.2408, 0, 0.6607], ["N", "2n", 0.2642, 0.5, 0.3359]], "relaxed_in": "r²SCAN", "starting_structure": "a calculated one from the Alexandria database"}, "values": {"refractive_index_at_long_wavelengths": 2.38, "electronic_permittivity": 5.68, "refractive_index_at_589_nm": 2.59, "refractive_index_at_589_nm_by_polarisation": {"nearly perpendicular to the ab plane": 2.13, "at 9° from a": 2.79, "along b": 2.79}, "birefringence_at_long_wavelengths": 0.552, "birefringence_at_589_nm": 0.663, "abbe_number": null, "onset_of_direct_absorption_at_1_per_μm_eV": 2.47, "onset_above_band_gap_eV": 0.39, "onset_of_direct_absorption_at_10_per_μm_eV": 2.48, "direct_absorption_at_589_nm_per_μm": 0, "efficiency_of_an_ideal_solar_cell_0.5_μm_thick_by_direct_absorption_percent": 10.7}, "ground_state": {"method": "r²SCAN", "program": "dft", "energy_above_hull_meV_per_atom": 32, "magnetic_order": "ferromagnetic", "kind_of_order_is_decided_in_this_method": false}, "notes_on_the_results": {"notes": ["Every transition is moved up by 1.37 eV, which makes the least direct gap 2.47 eV, as in HSE06. The band gap in HSE06 is 2.07 eV, and without phonons nothing is absorbed between the two.", "The transition across r²SCAN's least direct gap, at a point near k = (0.32, 0.33, −0.25), is weak: its Kane energy 2|p|²/m is 0.13 eV, as a mean over polarisations. No transition at that point up to 3.0 eV higher has a mean Kane energy of 1 eV. But absorption is strong just above that gap, so the transition across the least direct gap doesn't describe the edge.", "Some polarisation reaches 1 per μm at 2.47 eV, and at 2.96 eV all of them do, a spread of 0.50 eV. The first polarisation lies along b and the last nearly perpendicular to the ab plane, 90° apart.", "Up to 9 eV, the mean ε₂, smoothed by 0.1 eV, has peaks of 2.4 at 2.6 eV, 6.7 at 5.4 eV and 6.5 at 6.3 eV.", "The mean index doesn't rise from 656 nm to 486, where it is 2.52 and 2.42, so it has no Abbe number.", "Sunlight (AM1.5G) offers 13.0 mA/cm² above the band gap of 2.07 eV, of which a film 500 nm thick on a mirror, with no reflection at its front, absorbs 6.6 by direct transitions. With only the radiative loss of a perfect absorber with that gap, a film's efficiency would be 10.7%. With so indirect a gap a real film also absorbs with a phonon's help, as silicon does, and could be far more efficient. That is as uncertain as the absorption near the edge.", "The shift exceeds the gap that it corrects, so the strength of the absorption near the edge is uncertain. Where that absorption is strong, the index is uncertain too, even at long wavelengths. In a magnet one shift for all transitions is crude, and those within an ion's own shell, which colour many such crystals, are missing. With Pa and Np, spin–orbit coupling could lower the edge by anything from almost nothing to about 1.2 eV, and no value from this spectrum is corrected for that. If p, d or f levels of Pa and Np form a band edge, spin–orbit coupling mixes them, which can brighten a weak or forbidden transition, though not one that parity forbids, and can shrink the spread between polarisations. r²SCAN misplaces the f levels of Pa and Np, so the transitions from or to them are unreliable.", "The remaining notes are on the crystal's structure and ground state.", "The magnetic order is undecided, since the lowest states are too close to rank with confidence.", "The gap depends on the order: in r²SCAN and on the same k-points, another state, with opposed spins and no net moment, has a gap that is 0.15 eV wider."]}, "run_times": {"this_property": ["HSE06 single point with band energies, 2 runs (8 atoms, 50 k-points, bands at 12 k-points, spin-polarised): 4.1 to 4.7 min each on 16 vCPUs (Intel Xeon).", "PBEsol+U single point, 2 runs (8 atoms, 16 k-points, spin-polarised): 13 to 23 s each on 4 vCPUs (Intel Xeon).", "PBEsol+U search for the lowest filling of the orbitals (8 atoms, 16 k-points, spin-polarised, light settings): 35 s on 4 vCPUs (Intel Xeon).", "r²SCAN single point with independent-particle optics, 2 runs (8 atoms, 288 k-points, spin-polarised): 27 s (1 k-point for the optics, 36 empty bands) and 3.3 min (53 empty bands, k·p interpolation between the k-points) on 16 vCPUs.", "Together these used 3.4 vCPU-hours."]}}